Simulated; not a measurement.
{"formula": "Ag2GeS3", "space_group": "Cmc2_1", "property": "relaxed structure and ground state", "method": {"name": "PBE", "program": "dft", "in_general": "The crystal is relaxed with density functional theory in a plane-wave PAW code, using PBE, a GGA functional, with spin. DFT starts from a learned potential's guess (PET-MAD or PET-OMat) where that lies near the starting structure, and from the starting structure too where the guess goes far. A few collinear magnetic orders are tried wherever a moment survives, and the relaxation keeps the starting symmetry unless such an order lowers it. All this is at 0 K, for perfectly ordered crystals, without zero-point energy, spin–orbit coupling, a Hubbard U or long-range dispersion forces."}, "values": {"volume_Å3_per_atom": 22.99, "density_g_per_cm3": 4.63, "formation_energy_eV_per_atom": -0.229, "band_gap_eV": 0.4, "least_direct_gap_eV": 0.56, "magnetic_order": "none"}, "structure": {"cell": {"a": 11.97, "b": 7.046, "c": 6.542}, "sites": [["Ag", "8b", 0.1578, 0.1546, 0], ["Ge", "4a", 0, 0.3385, 0.4699], ["S", "4a", 0, 0.3566, 0.8344], ["S", "8b", 0.1562, 0.1905, 0.3861]], "relaxed_in": "PBE", "starting_structure": "a calculated one from the Materials Project", "before_relaxation": {"space_group": "Cmc2_1", "cell": {"a": 11.824, "b": 7.03, "c": 6.446}, "sites": [["Ag", "8b", 0.1554, 0.1498, 0], ["Ge", "4a", 0, 0.3392, 0.4721], ["S", "4a", 0, 0.3598, 0.8358], ["S", "8b", 0.1563, 0.1938, 0.3896]]}}, "notes_on_the_results": {"notes": ["Relaxed Ag₂GeS₃: space group Cmc2_1, 12 atoms in the primitive cell, 22.99 Å³ per atom, 4.63 g/cm³", "Neighbours: Ag has 4 S (2 at 2.54, 1 at 2.59 and 1 at 2.60 Å) [AgS₄ tetrahedron, angles 105 to 113°]. Ge has 4 S (2 at 2.21, 1 at 2.32 and 1 at 2.39 Å) [GeS₄ tetrahedron, angles 106 to 116°]. S1 has 2 Ge at 2.32 and 2.39 Å and 2 Ag at 2.60 Å. S2 has 1 Ge at 2.21 Å and 3 Ag (2 at 2.54 and 1 at 2.59 Å). The shortest Ag–Ag distance is 3.78 Å, Ag–Ge 3.83 Å and Ge–Ge 3.99 Å.", "Formation energy: −0.229 eV per atom, from fcc Ag (space group Fm-3m), Ge (space group Fd-3m) and orthorhombic S₈ (space group Fddd).", "Magnetism: no moments survive from a start with parallel spins.", "Band gap (PBE): 0.40 eV, indirect, from a point near k = (1, 0.25, 0) to Γ. The least direct gap is 0.56 eV, at Γ. Here k is in the reciprocal axes of the conventional cell."]}, "run_times": {"this_calculation": ["PBE single point, 3 runs (12 atoms): from 22 s (160 k-points) to 27 s (192 k-points) on 4 vCPUs (Intel Xeon), summing to 75 s.", "PBE relaxation (12 atoms, 72 k-points, 8 steps): 33 s on 4 vCPUs (Intel Xeon).", "PBE single point with band energies, 2 runs (12 atoms, 96 k-points): 19 s (bands at 16 k-points) and 44 s (bands at 92 k-points) on 4 vCPUs (Intel Xeon).", "Together these used 11 vCPU-minutes."]}}